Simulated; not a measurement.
{"formula": "K2NaFeCl6", "space_group": "Fm-3m", "property": "effective masses", "method": {"name": "r²SCAN+U+rVV10 without spin–orbit coupling or phonons, as the bare bands' conductivity masses, averaged over each edge's carriers at 300 K", "program": "The DFT code and BoltzTraP2 26.3.1"}, "notes": ["The distance to the next band is the least at one k-point, among the states within 0.1 eV of the edge.", "The masses are averaged over magnetic domains.", "The moments are held in their order, which a real crystal may have lost at 300 K. Another order, even of nearly the same energy, can halve or double a heavy mass.", "These masses can depend strongly on the U, and with the same U two codes differed by a quarter in one of our tests. Real carriers in such a crystal may hop as small polarons, which are left out.", "The remaining notes are on the crystal's structure and ground state.", "In our tests on five chlorides and bromides, the gap in r²SCAN with a U was up to 1.5 eV too narrow.", "r²SCAN+U+rVV10 can choose the wrong magnetic order, or give one to a crystal that really has none."], "caution": "Some of these results are doubtful; see the notes after them.", "structure": {"cell": {"a": 10.039}, "sites": [["K", "8c", 0.25, 0.25, 0.25], ["Na", "4a", 0, 0, 0], ["Fe", "4b", 0.5, 0.5, 0.5], ["Cl", "24e", 0.2633, 0, 0]], "relaxed_in": "r²SCAN+U+rVV10 (U = 2.5 eV on Fe)", "starting_structure": "a calculated one from the Open Quantum Materials Database"}, "values": {"electron_mass_mₑ": 11, "electron_density_of_states_mass_mₑ": 8.3, "effective_density_of_conduction_states_at_300_K_per_cm3": 6e+20, "distance_to_the_next_conduction_band_of_its_spin_eV": 0.0, "hole_mass_mₑ": 2.1, "hole_density_of_states_mass_mₑ": 3.9, "effective_density_of_valence_states_at_300_K_per_cm3": 1.9e+20, "distance_to_the_next_valence_band_of_its_spin_eV": 0.0}, "ground_state": {"method": "r²SCAN+U+rVV10", "program": "dft", "energy_above_hull_meV_per_atom": 7, "magnetic_order": "antiferromagnetic"}, "notes_on_the_results": {"notes": ["The magnetic cell is twice as large as the crystal's primitive cell. That folds the bands, so the next band can be the same one, brought from another wavevector."], "on_the_method": {"known_error": "We have no test on magnets or on bands as narrow as its electrons', whose masses depend strongly on the functional and the U, and whose real carriers often hop as small polarons."}}, "run_times": {"this_property": ["r²SCAN+U+rVV10 single point with band energies, 7 runs (20 atoms, 108 k-points, spin-polarised): from 10 s (bands at 18 k-points) to 2.4 min (bands at 320 k-points) on 16 vCPUs, summing to 6.0 min.", "BoltzTraP2, band interpolation and Boltzmann transport (20 atoms, 24 bands, 366 irreducible k-points): 11 s on 4 vCPUs (AMD EPYC).", "Together these used 98 vCPU-minutes."]}}